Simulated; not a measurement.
{"formula": "ZnBeSe2", "space_group": "I-42d", "property": "barrier to an ion's migration", "of": {"ion": "Zn", "charge": 2, "mechanism": "vacancy", "path": "the easiest"}, "method": {"name": "HSE06 in a supercell, on paths from nudged elastic bands in the learned potential PET-MAD", "program": "The DFT code, with UPET 0.3.1 and ASE 3.30 for the paths", "known_error": "In our tests on 21 barriers of charged defects in insulators, nearly all of them vacancies, HSE06 missed the measured one by 0.16 eV on average and was too low in 17, where r²SCAN missed by 0.13 eV."}, "notes": ["The barrier is the least energy, above the lowest form of one isolated vacancy, at which the hops that were found join into an endless path. The energy to make the vacancy, its binding to other defects, and zero-point motion are left out.", "The supercell has 64 atoms and repeats every 10.9 Å, with the crystal's lattice held. The vacancy is made by removing Zn²⁺, against a uniform background charge, so no polaron goes with it. The lattice is r²SCAN's, and HSE06's own could give another barrier. The potential has no notion of charge, so its own energies may be those of another charge.", "The potential's own figures and the size corrections come from structures that the learned potential PET-MAD relaxed and DFT didn't. The potential was trained on r²SCAN, and has no notion of charge.", "Each energy has its own size correction, for the strain between the defect and its periodic copies, which the potential finds in a cell of 320 atoms. By a sum over point charges, the charge's interaction with its copies makes the barrier too high by about 0.6 eV divided by the static permittivity, which wasn't calculated.", "HSE06 samples the supercell's whole zone with one special k-point.", "The search follows a limited number of forms and hops, and can miss a lower path.", "Fixed settings of the search for hops, unless a run says otherwise: BFGS relaxes the defect's forms to 0.015 eV/Å or for 150 steps, whichever comes first. Each hop is first relaxed halfway along, in up to 5 of the roomiest ways past the atoms in between. Only hops that may bear on a barrier, and a few more, get a band, by one of those ways. Another way gets one only if its middle lies below that band's top, so a lower way can be missed. A band starts with 5 to 9 images between its ends, and has springs of 1 eV/Å² and the improved tangent. FIRE moves it to 0.3 eV/Å or for 25 steps, and then, with its top image climbing and looser limits for the others, to 0.04 eV/Å or for 80 steps. A band that passes a resting place is split there. A top image that hasn't settled is then moved on its own, by BFGS. A hop is given up if its ends relax to other places, if over 0.12 eV/Å is left on its top image, or if an atom jumps over 2.2 Å between images. In a larger cell BFGS relaxes each form and saddle to 0.01 eV/Å or for 110 steps, with a saddle kept from moving along its unstable mode, or along its band if none is found. It counts as lost there if its fastest atom's distance to one of its 4 nearest neighbours changes by over 0.3 Å. Any band still running 120 minutes into the search is stopped, and so is any relaxation at 180 minutes.", "Fixed settings of the denser bands in PET-MAD: up to 12 hops that still have no saddle, and may decide the easiest path or the barrier that was asked for, get such bands from two starts, and keep the lower. Those have 7 to 35 images between their ends, whatever number the run has set, and springs of 5 eV/Å². FIRE moves them whole for up to 250 steps, and only then do their top images climb, by BFGS. They are given up 220 minutes into the search, and in this potential the search's other two limits on time are 180 minutes longer than usual.", "Fixed settings of DFT's correction of a hop: it takes up to 10 quasi-Newton steps, which start from the potential's force constants and move no atom over 0.2 Å. They end once the next is predicted to change the energy by under 0.02 eV, or 0.06 after the last that is allowed, and that change is added. A saddle whose first forces reach 0.15 eV/Å (rms) is also tested by a step off it, if any step is left. HSE06 takes its own such steps after the semilocal functional's, from that one's geometry and force constants wherever it has settled the cell.", "The remaining notes are on the crystal's structure and ground state.", "The gap in r²SCAN is typically 20 to 30% too narrow, by our tests."], "caution": "Some of these results are doubtful; see the notes after them.", "structure": {"cell": {"a": 5.434, "c": 10.711}, "sites": [["Zn", "4a", 0, 0, 0], ["Be", "4b", 0, 0, 0.5], ["Se", "8d", 0.2815, 0.25, 0.125]], "relaxed_in": "r²SCAN", "starting_structure": "a calculated one, made by putting other elements into a structure from the Materials Project or the Crystallography Open Database and relaxing it with the learned potential PET-OMat"}, "values": {"barrier_eV": 0.94, "path_crosses_the_crystal": "in all three directions", "hops_calculated_in_DFT": [{"between": "two Zn sites", "length_Å": 3.81, "direction": "along ⟨201⟩", "saddle_above_the_lowest_form_eV": 0.94}], "neighbours_of_the_moving_ion": {"at_the_limiting_saddle": "3 Se at 2.34 to 2.68 Å, 2 more Se at 2.75 to 2.80 Å and 2 Be at 2.96 Å", "nearest_other_atom_there": "Se at 3.33 Å", "nearest_Se_there_had_they_not_moved": "2.14 to 2.81 Å", "nearest_Se_when_it_is_on_its_lattice_site": "4 at 2.45 Å"}, "size_correction_in_the_barrier_eV": -0.03, "by_the_learned_potential_alone": {"barrier_eV": 0.99, "energies_along_the_limiting_hop_without_size_correction_eV": [0.0, 0.22, 0.63, 0.93, 1.02, 0.91, 0.6, 0.22, 0.0], "limiting_hop_bows_by_Å": 0.7}}, "ground_state": {"method": "r²SCAN", "program": "dft", "energy_above_hull_meV_per_atom": 10, "magnetic_order": "none"}, "notes_on_the_results": {"notes": ["For comparison, r²SCAN by the DFT code puts the limiting saddle 0.98 eV above the same form of the vacancy, with the same correction for the cell's size, where HSE06 has 0.94. r²SCAN's forces were already small for the vacancy and the saddle, which it left as the potential had relaxed them.", "On the vacancy as the potential had relaxed it, HSE06 found forces of 0.10 eV/Å (rms), and took 1 step, which moved atoms by up to 0.03 Å. On the saddle as the potential had relaxed it, HSE06 found forces of 0.10 eV/Å (rms), and took 1 step, which moved atoms by up to 0.05 Å.", "Of 2 candidate hops, the potential has a finished band for 1. Those with no finished band include one of 5.43 Å along a, whose roughly relaxed middle lies at 2.30 eV.", "In the supercell the potential has 1.02 eV for the saddle that limits its own easiest path, and on the same structures, with no atom moved, a second potential, PET-OMat, has 0.95 eV."]}, "run_times": {"this_property": ["HSE06 single point, 5 runs: from 6 s (8 atoms, 16 k-points) to 83 s (63 atoms, 1 k-point, charged cell) on 16 vCPUs, summing to 4.4 min.", "r²SCAN single point, 3 runs: from 6 s (8 atoms, 16 k-points) to 37 s (63 atoms, 1 k-point, charged cell) on 4 vCPUs, summing to 69 s.", "The learned potential PET-MAD, relaxations and nudged elastic bands for a vacancy's hops, then single points of the smaller cell in PET-OMat (63 atoms, at least 1 path, minima and saddles relaxed again with 319 atoms): 1.7 min on 16 vCPUs (AMD EPYC).", "The learned potential PET-MAD, finite-difference Hessian to precondition DFT's steps, 2 runs (63 atoms): 45 to 46 s each on 4 vCPUs (AMD EPYC).", "Together these used 1.8 vCPU-hours."]}}